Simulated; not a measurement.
{"material": "amorphous Si₆₀B₃₀Al₁₀ oxynitride with 17% N", "family": "silicate glasses and oxynitrides", "design": {"base": "Si", "second": "Al", "second_percent": 10, "third": "B", "third_percent": 30, "fourth": null, "fourth_percent": 0, "nitrogen": 17}, "nominal_atomic_percent": {"Al": 3.76, "B": 11.28, "N": 10.61, "O": 51.79, "Si": 22.56}, "method": "One cell of this glass, which learned potentials quenched from the melt and DFT then relaxed. One cell's values scatter about the glass's. Springs kept the hot anions from pairing. So fast a quench leaves more disorder than a real glass has, and the composition may really crystallise or unmix. VASP then calculated the cells in r²SCAN+rVV10 at one k-point, without spin. A cell counts as relaxed if no force is over 0.15 eV/Å. A learned potential proposes how the ions follow a strain or a field, and directions in which it slides are pinned. That can leave one cell's modulus a fifth too high. The moduli are Voigt's averages, an upper bound. Neighbours are counted within 1.32 times the cation's usual distance to its three nearest anions, and their means are over the cations. The mean bond length averages each kind of bond's median. The formation energy is from the elements' crystals and molecules, whose runs had their own cutoff and k-meshes, with no correction. The electrons' responses are plain r²SCAN's. The spectrum is of independent electrons on a finer mesh, with the empty bands raised by HSE06's shift. Tauc's line is fitted where α is 30,000 to 200,000 per cm, and no gap is given where it ends well below the cells' lowest transitions. The index is at 633 nm, from ε∞ in a finite field, with that spectrum's dispersion.", "check_against_measurements": {"summary": "Against measurements on dense films and bulk glasses of oxides and oxynitrides, this method's mean error, and its root-mean-square error in a change, were: density 1% low and 5% (45 cases); Young's modulus 18% low and 21% (29 cases); index 1% high and 3% (34 cases); dielectric constant κ 3% low and 37% (76 cases); Tauc gap 13% low and 23% (31 cases, and 1 with no value). Over amorphous materials of all sorts, they were 1% high and 2% for 50 bond lengths, and 1% high and 13% for 53 coordination numbers. No formation energy or thermal conductivity was compared.", "properties": {"density": {"bar": "met", "least_change_taken_as_resolved": "12%"}, "Young's modulus": {"bar": "missed, with an error in a change of 21% (23% among films), against a bar of 11% and 64% for predicting no change", "least_change_taken_as_resolved": "26%"}, "refractive index": {"bar": "missed, with an error in a change of 4.1% among films, against a bar of 3.5% and 19% for predicting no change", "least_change_taken_as_resolved": "7%"}, "dielectric constant κ": {"bar": "missed, with an error in a change of 37% (45% among films), against a bar of 15% and 90% for predicting no change", "least_change_taken_as_resolved": "45%"}, "Tauc gap": {"bar": "missed, with an error in a change of 23%, against a bar of 9% and 39% for predicting no change", "least_change_taken_as_resolved": "26%"}, "mean bond length": {"bar": "missed, with an error in a change of 2.7% among films, against a bar of 2% and 22% for predicting no change", "least_change_taken_as_resolved": "4%"}, "mean coordination number": {"bar": "missed, with an error in a change of 13% (15% among films), against a bar of 10% and 69% for predicting no change", "least_change_taken_as_resolved": "17%"}}}, "caution": "Some of these results are doubtful; see the notes after them.", "atoms_in_the_cell": {"Al": 4, "B": 12, "N": 10, "O": 53, "Si": 22}, "density_g_per_cm3": 2.197, "youngs_modulus_gpa": 68.565, "mean_coordination": 3.632, "mean_bond_length_angstrom": 1.592, "formation_energy_ev_per_atom": -2.496, "static_dielectric_constant": 4.272, "refractive_index": 1.537, "tauc_gap_ev": 6.793, "bulk_modulus_gpa": 53.354, "shear_modulus_gpa": 26.662, "electronic_dielectric_constant": 2.328, "hse06_gap_between_levels_at_gamma_ev": 5.392, "failures": [], "structure_from_the_learned_potential": {"cubic_cell_side_angstrom": 11.162, "positions_angstrom": {"Al": [[1.909, 6.76, 9.909], [1.001, 8.895, 3.351], [7.887, 5.573, 2.583], [4.815, 8.59, 8.811]], "B": [[4.141, 6.299, 5.534], [8.021, 4.214, 7.837], [6.506, 2.276, 3.392], [10.235, 4.301, 3.056], [3.94, 6.462, 0.698], [7.398, 1.238, 9.962], [4.626, 4.426, 10.562], [1.634, 4.615, 3.151], [10.457, 8.15, 1.213], [9.965, 3.139, 6.911], [3.901, 6.004, 3.117], [5.942, 3.753, 1.517]], "N": [[2.694, 5.275, 3.062], [2.808, 10.131, 0.869], [8.649, 3.695, 6.614], [2.701, 6.225, 8.354], [1.789, 1.547, 6.868], [3.786, 1.143, 10.462], [0.453, 3.931, 3.345], [4.381, 3.898, 9.242], [4.831, 5.799, 6.714], [10.312, 2.332, 8.042]], "O": [[1.269, 3.701, 8.662], [2.504, 10.825, 5.046], [0.412, 1.346, 4.586], [4.478, 6.428, 1.918], [7.777, 5.22, 4.319], [6.924, 1.05, 2.971], [11.012, 3.448, 6.044], [9.555, 8.793, 1.988], [5.344, 11.006, 1.164], [9.518, 3.301, 3.988], [9.558, 8.716, 6.602], [3.549, 8.697, 7.667], [5.102, 3.656, 0.415], [2.926, 7.411, 0.299], [0.222, 10.478, 6.285], [4.235, 5.729, 10.784], [8.62, 1.776, 10.245], [2.129, 3.239, 11.025], [7.038, 4.503, 1.517], [7.301, 11.061, 10.041], [1.319, 1.102, 0.86], [7.65, 9.08, 8.528], [6.322, 1.988, 9.603], [5.619, 2.975, 2.622], [7.615, 8.859, 0.125], [4.965, 10.754, 3.828], [1.02, 8.064, 7.035], [3.001, 0.967, 2.835], [9.746, 9.604, 9.923], [3.984, 1.738, 5.204], [10.095, 7.425, 0.136], [6.842, 4.836, 7.871], [4.392, 1.617, 7.815], [0.864, 8.138, 9.719], [4.711, 9.653, 10.125], [0.659, 8.277, 1.56], [1.005, 5.545, 10.683], [3.238, 3.777, 6.805], [7.501, 7.099, 6.863], [2.629, 8.359, 2.899], [5.763, 7.17, 8.798], [0.879, 10.534, 2.828], [7.115, 9.684, 2.598], [9.564, 7.277, 8.725], [8.643, 4.095, 9.04], [1.222, 1.245, 9.466], [9.635, 5.199, 2.36], [4.633, 6.177, 4.257], [2.939, 6.946, 5.694], [7.492, 7.162, 2.167], [0.07, 8.367, 4.636], [10.661, 3.367, 10.578], [7.005, 2.709, 4.603]], "Si": [[8.098, 3.825, 4.971], [6.236, 6.287, 7.519], [0.876, 2.175, 8.181], [1.959, 0.103, 1.925], [10.433, 8.095, 9.847], [4.728, 2.154, 9.32], [2.151, 1.638, 10.746], [9.552, 2.861, 9.526], [3.748, 4.921, 7.874], [8.108, 9.676, 9.988], [2.349, 8.574, 1.335], [11.086, 2.852, 4.563], [1.219, 0.421, 5.716], [2.543, 7.506, 7.187], [6.065, 10.89, 2.607], [3.672, 0.472, 4.224], [7.918, 8.599, 1.711], [0.95, 4.038, 10.25], [4.213, 10.758, 0.02], [11.1, 8.868, 6.144], [3.397, 2.178, 6.66], [8.566, 8.025, 7.656]]}}, "structure_relaxed_by_dft": {"cubic_cell_side_angstrom": 11.169, "positions_angstrom": {"Al": [[1.921, 6.778, 9.922], [1.005, 8.898, 3.362], [7.896, 5.566, 2.575], [4.778, 8.551, 8.842]], "B": [[4.14, 6.296, 5.54], [8.031, 4.211, 7.831], [6.498, 2.284, 3.393], [10.246, 4.284, 3.033], [3.943, 6.475, 0.702], [7.404, 1.244, 9.966], [4.615, 4.434, 10.575], [1.639, 4.608, 3.124], [10.466, 8.155, 1.215], [9.984, 3.149, 6.914], [3.902, 6.0, 3.119], [5.921, 3.752, 1.532]], "N": [[2.702, 5.268, 3.04], [2.808, 10.146, 0.871], [8.662, 3.687, 6.611], [2.696, 6.239, 8.361], [1.792, 1.558, 6.869], [3.788, 1.145, 10.474], [0.455, 3.909, 3.324], [4.377, 3.907, 9.256], [4.832, 5.809, 6.724], [10.327, 2.34, 8.047]], "O": [[1.288, 3.706, 8.673], [2.511, 10.837, 5.054], [0.402, 1.348, 4.599], [4.478, 6.445, 1.921], [7.796, 5.216, 4.309], [6.924, 1.067, 2.946], [11.034, 3.467, 6.047], [9.557, 8.798, 1.986], [5.353, 11.008, 1.154], [9.531, 3.29, 3.992], [9.566, 8.725, 6.616], [3.55, 8.701, 7.662], [5.087, 3.668, 0.424], [2.93, 7.43, 0.304], [0.227, 10.485, 6.288], [4.222, 5.742, 10.79], [8.619, 1.801, 10.249], [2.138, 3.242, 11.039], [7.034, 4.484, 1.539], [7.327, 11.07, 10.042], [1.314, 1.105, 0.862], [7.669, 9.072, 8.541], [6.314, 1.978, 9.612], [5.588, 2.98, 2.64], [7.615, 8.865, 0.131], [4.971, 10.781, 3.822], [1.011, 8.068, 7.047], [2.996, 0.979, 2.841], [9.756, 9.605, 9.943], [3.982, 1.751, 5.207], [10.111, 7.422, 0.137], [6.842, 4.82, 7.857], [4.386, 1.64, 7.82], [0.876, 8.156, 9.74], [4.708, 9.647, 10.13], [0.659, 8.287, 1.57], [1.027, 5.555, 10.693], [3.239, 3.796, 6.805], [7.518, 7.085, 6.878], [2.631, 8.363, 2.904], [5.768, 7.161, 8.809], [0.888, 10.538, 2.839], [7.119, 9.695, 2.598], [9.59, 7.278, 8.731], [8.669, 4.114, 9.031], [1.231, 1.25, 9.473], [9.639, 5.178, 2.339], [4.628, 6.168, 4.263], [2.933, 6.94, 5.702], [7.506, 7.157, 2.164], [0.068, 8.369, 4.642], [10.678, 3.379, 10.582], [7.01, 2.71, 4.602]], "Si": [[8.112, 3.822, 4.97], [6.242, 6.279, 7.525], [0.881, 2.18, 8.188], [1.956, 0.11, 1.93], [10.449, 8.1, 9.859], [4.723, 2.16, 9.332], [2.155, 1.64, 10.759], [9.566, 2.874, 9.531], [3.745, 4.933, 7.884], [8.113, 9.676, 9.999], [2.348, 8.591, 1.339], [11.099, 2.862, 4.568], [1.222, 0.426, 5.723], [2.535, 7.511, 7.189], [6.071, 10.904, 2.599], [3.673, 0.484, 4.228], [7.919, 8.601, 1.716], [0.965, 4.046, 10.262], [4.215, 10.763, 0.015], [11.105, 8.877, 6.15], [3.393, 2.196, 6.663], [8.579, 8.02, 7.666]]}}, "notes_on_the_results": {"known_limit": "Over the 6 cells of amorphous Si₆₀B₃₀Al₁₀ oxynitride with 17% N, 4 of the 68 B atoms have only two neighbours. The learned potential's fast quench often leaves such atoms, so boron's coordination here, and the properties that depend on it, needn't be a real glass's."}, "run_times": ["melt and quench on the learned potential PET-MAD-S 1.6 (with VASP's single points, to correct its pressure), 6 runs (96 to 101 atoms): 5,562 to 8,901 s each on 4 vCPUs (AMD EPYC, Intel Xeon).", "r²SCAN+rVV10 relaxation in VASP, 6 runs (96 to 101 atoms): 171 to 415 s each on 16 vCPUs (AMD EPYC, Intel Xeon).", "r²SCAN response to a field in VASP, 4 runs (96 to 101 atoms): 456 to 1,747 s each on 16 vCPUs (AMD EPYC, Intel Xeon).", "r²SCAN response to a field in VASP (again, by damped steps, as the Born charges had missed their sum rule), 2 runs (101 atoms): 1,182 to 2,416 s each on 16 vCPUs (AMD EPYC).", "r²SCAN+rVV10 force constants in VASP, 4 runs (96 to 101 atoms): 378 to 687 s each on 16 vCPUs (AMD EPYC).", "r²SCAN+rVV10 elastic constants in VASP, 6 runs (96 to 101 atoms): 683 to 1,317 s each on 16 vCPUs (AMD EPYC, Intel Xeon).", "HSE06 levels in VASP, 4 runs (96 to 101 atoms): 100 to 133 s each on 16 vCPUs (AMD EPYC).", "r²SCAN optical spectrum in VASP, 4 runs (96 to 101 atoms): 382 to 510 s each on 16 vCPUs (AMD EPYC, Intel Xeon)."]}